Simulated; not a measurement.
{"property": "capture of carriers at a defect's level", "host": "β-Ga₂O₃", "formula": "Ga2O3", "space_group": "C2/m", "defect": "a vacancy of O next to a vacancy of O", "symbol": "v_O–v_O", "level": "(+3/+2)", "lies_on": "site 1 of O's 3 kinds (3 Ga at a mean 1.91 Å in the crystal) and site 3 of O's 3 kinds (3 Ga at a mean 1.87 Å in the crystal)", "method": "Every value is calculated by DFT, and not measured, in our plane-wave PAW DFT code. Each is under its method's name: the screened hybrid HSE06; DD-r²SCAN, which is r²SCAN with a share of 1/ε∞ = 0.265 of unscreened exact exchange; the middle-range hybrid HISS; or plain r²SCAN, whose gap is too narrow. The cell has 170 sites, on r²SCAN's lattice, with one mean-value k-point and smooth cutoffs centred on 510 eV (HSE06 and HISS) and 540 eV (DD-r²SCAN and r²SCAN). Each charge's start came from a search of many sites, shapes and spins in r²SCAN and HSE06, on an earlier build. HSE06 relaxed those starts. To find two states that a downhill path joins, one charge's structure is then given the other charge and relaxed. Each method relaxed both states at those spins, and followed each along the line through the minima, with closed shells kept unpolarised. Lower electronic states were searched for at both minima's structures, and not at the other points. The points take a looser SCF tolerance than the default, which moved a test's energy by under 0.2 meV. Where the carrier leaves its orbital on the defect, the difference of the two curves is extended as a straight line. Levels have Kumagai and Oba's correction (Phys. Rev. B 89, 195205), and count from that method's own band edges. The ions beyond the cell are added, as a second vibration that a point charge displaces, to the relaxation energies, Huang–Rhys factors, light, barriers and cross-sections. Cross-sections follow Alkauskas, Yan and Van de Walle (Phys. Rev. B 90, 075202), on each method's anharmonic curves. All take HSE06's electron–phonon coupling with the bands within 26 meV of the edge, uncorrected for the cell's charge, and a point charge's Sommerfeld factor at HSE06's harmonic mean mass. That analysis is by our own code. There is no spin–orbit coupling, dispersion term, vibrational entropy or narrowing of the gap by vibrations.", "lab_check": {"result": "This kind missed most of the marks that were set before it was compared with measurements. Only its levels passed. The figures are HSE06's, mostly for Si, Ge and GaN, and no gate oxide or silicon nitride was checked.", "levels": "Passed in HSE06 and DD-r²SCAN, and missed in the other two. 55 of 57 were found, and missed by 0.13 eV on average (10% of the gap), and by up to 0.67. DD-r²SCAN's missed by 0.13, HISS's by 0.18 and r²SCAN's by 0.28. Differences within a host missed by 0.14 eV, which is 90% of their mean size, though those over 0.2 eV had the right sign in 93% of pairs. The only three in oxides (Ga₂O₃ and ZnO) were all about 0.4 eV too shallow (34 to 71% of their depth). HSE06's gaps of GaN and AlN are 8% too narrow, and the other hybrids' 5 to 16% too wide. Oxides' gaps may be further off.", "relaxation_energies": "Missed. 20 were too large by 0.17 eV on average (53% of the measured mean), as an offset and not a factor, and the other hybrids' were larger still. In GaN about 0.07 eV of that comes from how the measured ones are defined. Changes within a host were good to 28%, and those over 0.1 eV had the right sign in 96% of pairs. Ten phonon energies were 37% too low, largely as they leave out the ions beyond the cell.", "light": "Missed. All 16 energies were too low, by 0.45 eV on average (17%; DD-r²SCAN's missed by 12% and HISS's by 11%) and by up to 1.3 in ZnO, though changes over 0.2 eV within a host all had the right sign. Ten widths in GaN were within 11% on average, but their order was unreliable.", "cross_sections": "Missed badly. 30 of 44 got a value. The 16 that release under three times their relaxation energy were off by a median factor of 10, and by up to 10⁵. The other 14 were off by a median factor of about 6,000, and by up to 10¹⁰ or more, nearly all too low, as were all 7 at attractive centres.", "barriers": "Missed. The cross-sections' own had a value for only 11, which missed by 0.02 eV on average, or as much as their size. Of the 16 classical barriers on the curves, 8 were under 0.1 eV, and the rest were 0.12 to 2.3 eV. So a high barrier or a small cross-section here doesn't show that the real capture is slow."}, "known_error": "A random sample, of 69 levels of 25 defects, was repeated in HSE06 in a cell about twice as large, at one k-point. In gaps over 2 eV the levels moved by 0.3% of the gap on average, the relaxation energies by 1.5% of their mean and the barriers by 5% of theirs. In narrower gaps those were 1.3%, 7% and 27%, the last mostly in a few cases. Cross-sections typically moved under twofold, but at worst by over 10⁵ (in Ge). By the later, fuller set of those repeats, about one in nine distances between the minima, and one in seven Huang–Rhys factors, moved by 10% or more. Searching 26 crossings in all coordinates changed their barriers by about 20% of their mean, and lowered 5 by over 0.1 eV. In a small cell, VASP's HSE06 repeated 172 sums of the two relaxation energies to 0.3% of their mean in the wider gaps, and to 0.5% in the narrower. In one more it ended in another electronic state, and was 55% higher. A barrier that rests on an extended curve is rough. Searching 61 defects again, with three times the random moves, found a lower state at 7 of their 183 stable charges (4%).", "definitions": "Q is the mass-weighted distance along the straight line from the higher charge's minimum (x = 0) to the lower's (x = 1). A charge's relaxation energy is its energy at the other's structure above its own minimum. Its phonon energy is from the cell's curvature along Q about that minimum, and its Huang–Rhys factor counts the phonons in its relaxation. A barrier on the curves is the least classical energy at which the two states meet, with the carrier at its band's edge. Tunnelling or a crossing off the line can make a real activation energy far lower, and a repulsive centre's field adds to it. Marcus's is (released − λ)²/4λ, for the mean relaxation energy λ, where the two are within twofold. A capture is inverted if it releases more than the final charge's relaxation energy. Light's energies are vertical ones, between the level and that band's edge. They're given where they lie in the gap and both charges keep the carrier on the defect, and don't show that it glows. A width is at half height, for a Gaussian. It takes one vibration along the line for all those in the cell, and so is narrower than they would give wherever soft and stiff ones both take part. A cross-section is for direct capture by many phonons alone, into one final structure, and is the coefficient over √(3kT/m), with the density-of-states mass. It leaves out capture through excited or hydrogen-like states, other vibrations, Auger capture and light, so a real one can be far larger. The carrier is taken to be in its band, though many oxides trap holes by themselves. A host's atom between the sites, with an empty site beside it, has sometimes just swung aside by about 1 Å, with its bonds whole. A small v is a vacancy.", "notes_with_values_in_HSE06_unless_they_name_another_method": ["In this host HSE06 traps a hole with no defect, about 0.24 eV from its band's edge. So a defect binds one only by as much as its level is deeper than that.", "Some of these results are doubtful; see the notes after them."], "band_gap_eV": {"HSE06": 4.21, "DD-r²SCAN": 5.54, "HISS": 5.39, "r²SCAN": 3.02}, "level_above_valence_band_eV": {"HSE06": 0.81, "DD-r²SCAN": 1.57, "HISS": 1.45, "r²SCAN": -0.01}, "distance_between_the_minima_u½Å": {"HSE06": 4.54, "DD-r²SCAN": 4.81, "HISS": 4.83, "r²SCAN": 4.28}, "longest_move_of_an_atom_Å": {"HSE06": 0.35, "DD-r²SCAN": 0.36, "HISS": 0.38, "r²SCAN": 0.33}, "part_of_each_relaxation_energy_from_ions_beyond_the_cell_eV": 0.3, "states": [{"charge": 3, "net_spin_μB": 1, "structure_in_HSE06": "A 3-fold site of O is empty. A 3-fold site of O is empty. The two empty sites are 2.95 Å apart. Of the host's other atoms, these have drawn together: Ga–O from 3.42 to 2.20 Å and Ga–Ga from 3.61 to 2.86 Å.", "relaxation_is_a_rough_one_from_an_extended_curve_in": "r²SCAN", "relaxation_energy_eV": {"HSE06": 1.21, "DD-r²SCAN": 1.36, "HISS": 1.43, "r²SCAN": 0.97}, "phonon_energy_meV": {"HSE06": 20, "DD-r²SCAN": 19, "HISS": 19, "r²SCAN": 19}, "Huang_Rhys_factor": {"HSE06": 50.0, "DD-r²SCAN": 59.0, "HISS": 62.0, "r²SCAN": 40.0}}, {"charge": 2, "net_spin_μB": 0, "structure_in_HSE06": "A 3-fold site of O is empty. A 3-fold site of O is empty. The two empty sites are 2.95 Å apart. Of the host's other atoms, these have drawn together: Ga–Ga from 3.04 to 2.53 Å.", "relaxation_energy_eV": {"HSE06": 1.56, "DD-r²SCAN": 1.7, "HISS": 1.78, "r²SCAN": 1.39}, "phonon_energy_meV": {"HSE06": 25, "DD-r²SCAN": 26, "HISS": 26, "r²SCAN": 25}, "Huang_Rhys_factor": {"HSE06": 54.0, "DD-r²SCAN": 58.0, "HISS": 60.0, "r²SCAN": 47.0}}], "electron_capture": {"reaction": "v_O–v_O(+3) + e⁻ → v_O–v_O(+2)", "centre": "attractive", "energy_released_eV": {"HSE06": 3.4, "DD-r²SCAN": 3.97, "HISS": 3.94, "r²SCAN": 3.03}, "barrier_rests_on_an_extended_curve_in": "HSE06 and r²SCAN", "Marcus's_barrier_eV": {"HSE06": 0.73, "DD-r²SCAN": 0.97, "HISS": 0.86, "r²SCAN": 0.73}, "emitted_light_eV": {"HSE06": 1.84, "DD-r²SCAN": 2.27, "HISS": 2.17, "r²SCAN": 1.65}, "its_width_at_0_K_eV": {"HSE06": 0.52, "DD-r²SCAN": 0.54, "HISS": 0.55, "r²SCAN": 0.51}, "absorbed_light_that_frees_the_carrier_eV": {"DD-r²SCAN": 5.33, "HISS": 5.37}, "doubts_on_the_cross_section": "An attractive centre often captures much faster through its hydrogen-like states.", "direct_multiphonon_cross_section_at_300_K_cm²": {"HSE06": 2.7e-19, "DD-r²SCAN": 3e-22, "HISS": 6.3e-21, "r²SCAN": 2.7e-18}, "its_range_among_the_hybrids_in_decades": 3.0, "in_HSE06": {"coupling_eV_per_u½Å": 0.072, "coupling_taken_at": "v_O–v_O(+2)", "Sommerfeld_factor_at_300_K": 23.0, "coefficient_at_300_K_cm³_per_s": 6e-12, "cross_section_cm²": {"150 K": 9.6e-21, "450 K": 4.3e-18}, "its_activation_energy_near_300_K_eV": 0.16}}, "hole_capture": {"reaction": "v_O–v_O(+2) + h⁺ → v_O–v_O(+3)", "centre": "repulsive", "energy_released_eV": {"HSE06": 0.81, "DD-r²SCAN": 1.57, "HISS": 1.45, "r²SCAN": -0.01}, "barrier_on_the_curves_eV": {"HSE06": 0.04, "DD-r²SCAN": 0.01, "HISS": 0.0}, "Marcus's_barrier_eV": {"HSE06": 0.06, "DD-r²SCAN": 0.0, "HISS": 0.0, "r²SCAN": 0.3}, "emitted_light_eV": {"DD-r²SCAN": 0.21}, "absorbed_light_that_frees_the_carrier_eV": {"HSE06": 2.37, "DD-r²SCAN": 3.27, "HISS": 3.22, "r²SCAN": 1.38}, "doubts_on_the_cross_section": "A point charge overstates the repulsion of so heavy or weakly screened a carrier.", "direct_multiphonon_cross_section_at_300_K_cm²": {"HSE06": "under 1e-24", "DD-r²SCAN": 3.5e-24, "HISS": 4.5e-24, "r²SCAN": "under 1e-24"}, "in_HSE06": {"coupling_eV_per_u½Å": 0.004, "coupling_taken_at": "v_O–v_O(+3)", "Sommerfeld_factor_at_300_K": 2.8e-09}}, "agreement_between_methods": {"the_level_lies": {"in the gap's lower half": "HSE06, DD-r²SCAN and HISS", "outside the gap": "r²SCAN"}, "the_lower_barrier_on_the_curves_is": {"the hole's": "HSE06, DD-r²SCAN, HISS and r²SCAN"}, "the_electron's_capture_is": {"inverted": "HSE06, DD-r²SCAN, HISS and r²SCAN"}, "the_hole's_capture_is": {"not inverted": "HSE06 and r²SCAN", "inverted": "DD-r²SCAN and HISS"}, "range_of_λ_among_the_hybrids_as_percent_of_its_mean": 15}, "atoms_in_HSE06": {"orbital_that_takes_the_carrier": "By Löwdin's projections at x = 0.5 and one k-point, which can make like atoms differ, it has 34% on Ga1 (mostly p), 16% on Ga2 (mostly p), 6% on O1 (mostly p), 6% on O4 (mostly p) and 5% on O2 (mostly p), and 4% on the half of the atoms that is furthest from the defect.", "bonds_and_near_distances_that_change_most_Å_from_+3_to_+2": ["Ga1–Ga2 2.999 → 2.529", "Ga1–O1 2.204 → 2.635", "Ga1–Ga5 4.240 → 3.886", "Ga3–Ga2 3.792 → 3.503", "Ga4–Ga1 4.430 → 4.181", "Ga7–O1 2.100 → 2.003", "Ga2–O2 1.813 → 1.893", "Ga2–O3 1.788 → 1.850", "Ga6–O1 1.921 → 1.862"], "shortest_distances_between_a_vacancy's_neighbours_Å": ["Ga–Ga 3.00 → 2.53 (3.04 in the perfect crystal)", "Ga–Ga 3.16 → 3.16 (3.33 in the perfect crystal)", "Ga–Ga 3.38 → 3.40 (3.04 in the perfect crystal)", "Ga–Ga 3.79 → 3.50 (3.33 in the perfect crystal)", "Ga–Ga 4.24 → 3.89 (3.30 in the perfect crystal)", "Ga–Ga 4.43 → 4.18 (3.30 in the perfect crystal)"], "columns": "atom | place at x = 0, in Å from the defect's middle | move to x = 1, in Å | moments at x = 0 and 1, in μB | Bader charges likewise", "nearest_atoms": ["Ga1 | -0.03 -0.48 -1.55 | 0.08 0.09 0.33 | 0.38 0.00 | 1.42 1.09", "Ga2 | 0.46 2.35 -0.66 | -0.16 -0.27 -0.04 | 0.15 0.00 | 1.80 1.61", "Ga3 | -2.93 0.79 -1.36 | 0.04 -0.01 -0.03 | 0.04 0.00 | 1.98 1.98", "Ga4 | 0.29 -2.46 2.40 | 0.00 0.00 0.01 | 0.00 0.00 | 2.01 2.01", "Ga5 | 0.30 0.92 2.44 | 0.01 0.02 -0.01 | 0.01 0.00 | 2.02 2.00", "O1 | -0.21 0.64 -3.44 | 0.04 0.09 -0.16 | 0.07 0.00 | -1.33 -1.35", "O2 | 1.61 2.22 -2.06 | 0.00 0.04 0.01 | 0.04 0.00 | -1.31 -1.34", "O3 | 0.71 2.25 1.10 | -0.01 0.01 -0.01 | 0.04 0.00 | -1.31 -1.33", "O4 | 1.66 -0.74 -2.15 | -0.04 -0.01 0.01 | 0.05 0.00 | -1.32 -1.34", "Ga6 | -1.13 2.23 -3.98 | 0.00 0.03 -0.05 | 0.01 0.00 | 1.98 1.98", "Ga7 | 1.89 0.73 -3.53 | -0.06 0.03 0.02 | 0.00 0.00 | 2.04 2.04"]}, "curves_in_HSE06": {"columns": "x | Q in u½Å | the cell's energy in eV above its own minimum, of v_O–v_O(+3) | of v_O–v_O(+2). Brackets mark a point that the curve leaves out, as one charge's electrons are changing their state there or before it, and a dash one that wasn't obtained.", "points": ["-1.43 | -6.51 | 2.635 | (5.596)", "-1.11 | -5.03 | 1.441 | (4.365)", "-0.77 | -3.48 | 0.632 | (3.297)", "-0.39 | -1.77 | 0.152 | 2.232", "0.00 | 0.00 | 0.000 | 1.261", "0.25 | 1.14 | 0.058 | 0.749", "0.50 | 2.27 | 0.230 | 0.352", "0.75 | 3.41 | 0.515 | 0.093", "1.00 | 4.54 | 0.910 | 0.000", "1.31 | 5.96 | (1.512) | 0.163", "1.59 | 7.22 | – | 0.622", "1.87 | 8.48 | – | 1.420", "2.15 | 9.75 | – | 2.618"]}, "host_crystal": {"primitive_cell_Å": ["0.0000 3.0398 0.0000", "-1.3888 0.0000 5.6410", "6.1283 -1.5199 0.0022"], "supercell_matrix": [[-2, -2, -1], [-4, 1, 0], [1, -1, -2]], "nearest_image_Å": 12.6, "means_over_directions_in_r²SCAN": {"optical_permittivity": 3.78, "static_permittivity": 11.0, "mean_longitudinal_optical_phonon_meV": 80}, "masses_of_one_band_and_valley_in_HSE06": {"electron": {"density_of_states": 0.27, "harmonic_mean": 0.27}, "hole": {"density_of_states": 3.7, "harmonic_mean": 3.6}}}, "notes_on_the_results": {"notes_with_values_in_HSE06_unless_they_name_another_method": ["This v_O–v_O(+3) lies 0.60 eV above the lowest that was found at that charge, which lies on site 1 of O's 3 kinds (3 Ga at a mean 1.91 Å in the crystal) and site 2 of O's 3 kinds (4 Ga at a mean 2.01 Å in the crystal). The level between the two charges' lowest states, which needs a change of site, is at 1.41 eV from the valence band's edge.", "v_O–v_O(+3) is never the lowest charge if another defect of the same atoms counts at +4 (a negative U), by at least 0.68 eV: +4 and +2 are equal at 2.09 eV from the valence band's edge, though their lowest states and its own aren't all on one kind of site.", "In the search for starts this pair at +3 lay above its separated parts at every Fermi level, so there it isn't bound, and would last only while they can't move.", "In r²SCAN the level lies outside the gap, so one of the two charges would give up its carrier to a band."]}, "run_times": ["HSE06 relaxation and search for lower electronic states in our DFT code, 4 runs (168 atoms): 20 to 30 s each on one H200.", "HSE06 in our DFT code: both charges' relaxations, the points of both curves, and the searches for lower electronic states (168 atoms): 170 s on one H200.", "HSE06 relaxation of the perfect supercell, and band edges in the primitive cell, in our DFT code (170 atoms): 19 s on one H200.", "HSE06 electron–phonon couplings with the band edges in our DFT code (168 atoms): 150 s on one H200.", "DD-r²SCAN in our DFT code: both charges' relaxations, the points of both curves, and the searches for lower electronic states (168 atoms): 227 s on one H200.", "DD-r²SCAN relaxation of the perfect supercell, and band edges in the primitive cell, in our DFT code (170 atoms): 17 s on one H200.", "HISS in our DFT code: both charges' relaxations, the points of both curves, and the searches for lower electronic states (168 atoms): 254 s on one H200.", "HISS relaxation of the perfect supercell, and band edges in the primitive cell, in our DFT code (170 atoms): 51 s on one H200.", "r²SCAN in our DFT code: both charges' relaxations, the points of both curves, and the searches for lower electronic states (168 atoms): 511 s on 32 vCPUs (AMD EPYC).", "r²SCAN relaxation of the perfect supercell, and band edges in the primitive cell, in our DFT code (170 atoms): 20 s on 32 vCPUs (AMD EPYC)."]}